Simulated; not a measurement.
{"formula": "KBaYSi2O7", "space_group": "P2_1/c", "property": "point defect", "of": {"defect": "F on O's site", "site": ["O", "4e", 0.2639, 0.5395, 0.6271]}, "method": {"name": "DD-RSH-CAM supercell at one k-point, with the atoms held where r²SCAN left them after a search in PBEsol, and corrected for its size", "program": "VASP 6.6.1, with our DFT code for the band gap and the permittivities, and pydefect 0.10.1 for the correction", "known_error": "Seventeen donors' levels were 0.19 eV from measured ones on average, but the six deeper than 0.1 eV were 0.4 off and the worst 1.7."}, "notes": ["Only the nearest neighbours are listed, so longer bonds may be left out.", "In our tests on nine oxides of Zn, Cd or main-group metals, DD-RSH-CAM's gap was always wider than the measured one, by 0.7 eV on average. So this gap may be too wide, and levels may lie nearer one edge or both than is given.", "The remaining notes are on the crystal's structure and ground state.", "The gap in r²SCAN is typically 20 to 30% too narrow, by our tests."], "values": {"host_band_gap_eV": 8.64, "stable_charges": [1, -1], "transition_levels": [{"charges": "+1/-1", "above_valence_band_eV": 6.96, "below_conduction_band_eV": 1.68}]}, "structure": {"cell": {"a": 9.78, "b": 5.729, "c": 14.237, "beta": 117.01}, "sites": [["K", "4e", 0.0041, 0.2347, 0.1351], ["Ba", "4e", 0.4648, 0.2309, 0.328], ["Y", "4e", 0.2612, 0.2406, 0.5218], ["Si", "4e", 0.171, 0.7447, 0.1464], ["Si", "4e", 0.3265, 0.7287, 0.3786], ["O", "4e", 0.0088, 0.2404, 0.4361], ["O", "4e", 0.1777, 0.7029, 0.7638], ["O", "4e", 0.2577, 0.0013, 0.6513], ["O", "4e", 0.2639, 0.5395, 0.6271], ["O", "4e", 0.2998, 0.0347, 0.9083], ["O", "4e", 0.3239, 0.5807, 0.9612], ["O", "4e", 0.4798, 0.7431, 0.3613]], "relaxed_in": "r²SCAN", "starting_structure": "a measured one from the Crystallography Open Database"}, "ground_state": {"method": "r²SCAN", "program": "our DFT code", "energy_above_hull_meV_per_atom": 0, "magnetic_order": "none"}, "notes_on_the_results": {"notes": ["Charges from +1 to −1 were calculated, in a supercell of 96 atoms whose images lie 11.3 Å apart. There, at one mean-value k-point, away from Γ, VASP relaxed 13 defect structures with PBEsol, and then, with r²SCAN, the best at each charge that the defect held. A relaxation stops, often at its first step in the second functional, once it is predicted to gain under 4 meV more in the first or 8 meV in the second, and that gain is counted. One that runs out of steps may have up to 50 meV left. The size correction (after Kumagai and Oba) uses a static permittivity of 9.0 to 11.9 by axis. Of three sites it is on the one that is lowest at a charge of +1, by 0.07 and 0.83 eV in PBEsol. Its other charges were started only there, and on another site its levels may differ. Of the seven sites that O has, only three were calculated.", "VASP then ran DD-RSH-CAM on three of the defect's structures and on the perfect cell, with the atoms held. Those are the states that were stable in r²SCAN or might become so, and the hybrid hasn't tested any other charge. The valence-band top is the perfect cell's highest level, moved by r²SCAN's step from its k-point to the true top, and the gap of 8.6 eV is DD-RSH-CAM's by our DFT code. DD-RSH-CAM's share of exact exchange falls from 100% at short range to 34% at long range, which is the inverse of the crystal's electronic permittivity, and is half way between at 0.3 Å.", "As the Fermi level rises through the gap, the defect's charge goes from +1 to −1. (+1/−1) lies 6.96 eV above the valence-band top and 1.68 eV below the conduction-band bottom. It takes more than one electron at once (negative U), and there the charge 0 lies 0.32 eV higher.", "Counting from the valence-band top, the study from r²SCAN's energies, in HSE06's gap of 6.5 eV, has (+1/−1) at 5.27 eV. That puts (+1/−1) 1.22 eV below HSE06's conduction-band bottom.", "At a charge of +1, it has 1 Si at 1.70 Å and 1 Y at 2.46 Å, where O had 1 Si at 1.63 Å and 1 Y at 2.27 Å. At a charge of −1, it has 1 Y at 2.16 Å, 2 Ba at 2.60 to 2.76 Å and 1 O at 2.61 Å, where O had 1 Si at 1.63 Å, 1 Y at 2.27 Å and 1 Ba at 2.76 Å (of which 1 Si is now 2.99 Å away), and lies 0.4 Å off the site, and one Si atom has moved 1.0 Å away from the defect's site."]}, "run_times": {"this_property": ["Our DFT code, r²SCAN DFPT permittivity and Born charges with their ground state (48 atoms, 18 k-points, further k-points of its own for the field's response): 82 s on 16 vCPUs (Intel Xeon).", "Our DFT code, RPA@r²SCAN dielectric matrix at one q-point with its ground state (48 atoms, 2 k-points, 2,964 empty bands, 100 eV screening cutoff): 8.4 min on 16 vCPUs (Intel Xeon).", "Our DFT code, DD-RSH-CAM single point (48 atoms, 8 k-points): 3.3 min on 32 vCPUs (Intel Xeon).", "Our DFT code, r²SCAN single point (48 atoms, 18 k-points): 10 s on 16 vCPUs (AMD EPYC).", "Our DFT code, HSE06 single point (48 atoms, 8 k-points): 2.5 min on 32 vCPUs (AMD EPYC).", "Our DFT code, r²SCAN single point with band energies (48 atoms, 30 k-points, bands at 4 k-points): 16 s on 16 vCPUs (AMD EPYC).", "Our DFT code, r²SCAN DFPT Γ-point phonons, permittivity and Born charges with their ground state (48 atoms, 18 k-points, further k-points of its own for the field's response): 2.6 min on 16 vCPUs (AMD EPYC).", "pydefect, finite-size charge corrections, 14 runs: 2 to 4 s each on 4 vCPUs, summing to 33 s.", "Its runs, timed or not, include those on the perfect crystal, and the semilocal search for the defect's structures."]}}